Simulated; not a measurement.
{"formula": "Zr4CoP", "space_group": "P4/mcc", "property": "electric field gradients and quadrupole couplings", "method": {"name": "r²SCAN", "program": "dft", "known_error": "In our tests on 74 crystals, none a known magnet or with a U, 83 quadrupole couplings lay typically 10% from the measured ones, but small ones can be far off, and in four salts with nearly degenerate d orbitals Fe's Mössbauer splittings were mostly 1.6 to 3 times too large."}, "notes": ["The gradients are for atoms at rest. Vzz is the tensor's principal value of largest size. A coupling is the size of eQVzz/h, for the isotope's tabulated quadrupole moment Q (Stone, IAEA, INDC(NDS)-0833, 2021).", "The gradients are those of the magnetic state, whose order, uneven filling of the orbitals or slight distortion can give a site a gradient or an asymmetry that the structure's symmetry forbids. Where it makes a site's atoms differ, the largest is given. An NQR line leaves out the hyperfine field of that order, which would split it.", "The remaining notes are on the crystal's structure and ground state.", "r²SCAN puts the magnetic metals Cr, Fe and Co too low in energy beside many of their compounds, so one that has been made can seem unstable, most of all where that element is among its competing phases."], "caution": "Some of these results are doubtful; see the notes after them.", "structure": {"cell": {"a": 6.387, "c": 5.46}, "sites": [["Zr", "8m", 0.1592, 0.3307, 0], ["Co", "2a", 0, 0, 0.25], ["P", "2c", 0.5, 0.5, 0.25]], "relaxed_in": "r²SCAN", "starting_structure": "a calculated one from the Materials Project"}, "values": {"sites": {"Zr": {"Vzz_1e21_V_per_m2": 4.84, "asymmetry": 0.53, "isotope": "91Zr", "quadrupole_coupling_size_MHz": 20.6, "highest_NQR_line_MHz": 5.89}, "Co": {"Vzz_1e21_V_per_m2": -0.87, "asymmetry": 0.0, "Vzz_axis": "along c (towards a neighbouring Co)", "isotope": "59Co", "quadrupole_coupling_size_MHz": 8.81, "highest_NQR_line_MHz": 1.89}, "P": {"Vzz_1e21_V_per_m2": 7.63, "asymmetry": 0.0}}}, "ground_state": {"method": "r²SCAN", "program": "dft", "energy_above_hull_meV_per_atom": 117, "magnetic_order": "ferrimagnetic", "kind_of_order_is_decided_in_this_method": false}, "notes_on_the_results": {"notes": ["By Löwdin's projections, Co's d orbitals hold 7.89 electrons, and dxy + dx²−y² − (dxz + dyz)/2 − dz² is +0.10, with z along the axis of Vzz. These counts move charge from anions to cations, so they compare only between sites with like neighbours, and to about 0.03 electron. A positive imbalance makes Vzz more positive, but uneven p orbitals, which aren't counted, often outweigh it.", "At Zr and P, a coarser mesh of k-points may change the gradient by up to a quarter, or by 0.04 × 10²¹ V/m² where it is small.", "The remaining notes are on the crystal's structure and ground state.", "The magnetic order is undecided, since the lowest states are too close to rank with confidence. DFT often gives a metal weak moments that the real one lacks, so this one's may not be real."]}, "run_times": {"this_property": ["r²SCAN single point with electric field gradients, 2 runs (12 atoms, spin-polarised): 31 s (384 k-points) and 51 s (784 k-points) on 16 vCPUs (AMD EPYC).", "r²SCAN single point (12 atoms, 384 k-points, spin-polarised): 38 s on 16 vCPUs (AMD EPYC).", "Together these used 32 vCPU-minutes."]}}